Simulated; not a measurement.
{"formula": "RuPt2Al4", "space_group": "R-3m", "property": "electric field gradients and quadrupole couplings", "method": {"name": "r²SCAN", "program": "dft", "known_error": "These runs use's own PAW data, which differ from the ground state's."}, "notes": ["The gradients are for atoms at rest. Vzz is the tensor's principal value of largest size. A coupling is the size of eQVzz/h, for the isotope's tabulated quadrupole moment Q (Stone, IAEA, INDC(NDS)-0833, 2021). A site's number counts its element's sites in the structure's order.", "Spin–orbit coupling is left out, which can move the gradients at and beside Pt. In our tests it moved some heavy elements' by next to nothing, and Bi's in Bi₂Se₃ by over half.", "We haven't compared a gradient at Pt with measurement, so the known error doesn't cover it."], "caution": "Some of these results are doubtful; see the notes after them.", "structure": {"cell": {"a": 4.213, "c": 20.59}, "sites": [["Ru", "3a", 0, 0, 0], ["Pt", "6c", 0, 0, 0.2502], ["Al", "6c", 0, 0, 0.128], ["Al", "6c", 0, 0, 0.378]], "relaxed_in": "r²SCAN", "starting_structure": "a guess, made by putting other elements into another crystal's structure, and relaxing or resizing it with learned potentials"}, "values": {"sites": {"Ru": {"Vzz_1e21_V_per_m2": -1.29, "asymmetry": 0.0, "isotope": "101Ru", "quadrupole_coupling_size_MHz": 14.3, "highest_NQR_line_MHz": 4.3}, "Pt": {"Vzz_1e21_V_per_m2": -5.73, "asymmetry": 0.0, "Vzz_axis": "along c (towards a neighbouring Al)"}, "Al1": {"Vzz_1e21_V_per_m2": -2.95, "asymmetry": 0.0, "isotope": "27Al", "quadrupole_coupling_size_MHz": 10.5, "highest_NQR_line_MHz": 3.14}, "Al2": {"Vzz_1e21_V_per_m2": 2.66, "asymmetry": 0.0, "isotope": "27Al", "quadrupole_coupling_size_MHz": 9.41, "highest_NQR_line_MHz": 2.82}}}, "ground_state": {"method": "r²SCAN", "program": "dft", "energy_above_hull_meV_per_atom": 0, "magnetic_order": "none"}, "notes_on_the_results": {"notes": ["By Löwdin's projections in the DFT code, Pt's d orbitals hold 9.04 electrons, and dxy + dx²−y² − (dxz + dyz)/2 − dz² is −0.01, with z along the axis of Vzz. These counts move charge from anions to cations, so they compare only between sites with like neighbours, and to about 0.03 electron. A positive imbalance makes Vzz more positive, but uneven p orbitals, which aren't counted, often outweigh it.", "The gradient at Pt is what is left of large parts that cancel.", "At Ru, Al1 and Al2, a coarser mesh of k-points may change the gradient by up to a quarter, or by 0.04 × 10²¹ V/m² where it is small."]}, "run_times": {"this_property": ["r²SCAN single point with electric field gradients (7 atoms, 4,000 k-points): 43 s on 4 vCPUs (Intel Xeon).", "r²SCAN single point with electric field gradients on a coarser k-mesh as a check (7 atoms, 2,048 k-points): 34 s on 4 vCPUs (Intel Xeon).", "r²SCAN single point (7 atoms, 864 k-points): 15 s on 4 vCPUs (AMD EPYC).", "Together these used 6.1 vCPU-minutes."]}}